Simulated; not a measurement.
{"formula": "SnP2S6", "space_group": "R3", "property": "an insulator's gap by self-consistent GW, the same whatever the starting functional", "method": {"name": "QSGW, starting from the crystal as relaxed in r²SCAN+rVV10", "program": "VASP 6.6.1; our DFT code", "as_run": ["QSGW, by VASP on top of our DFT code's G₀W₀, on the structure that r²SCAN+rVV10 relaxed in our DFT code, without spin–orbit coupling or phonons. Starting from HSE06, the levels and orbitals are iterated in both G and the screening."], "by_quantity": ["band gap, least direct gap: QSGW"], "in_general": "Quasiparticle self-consistent GW iterates the levels and orbitals until they reproduce themselves, so it doesn't depend on the starting functional. Its screening lacks the attraction between electrons and holes and is too weak, so its gaps were 0.55 eV wider than measured ones on average over 154 crystals (Großmann and colleagues, 2025). Spin–orbit coupling and phonons, which both narrow gaps, are left out. Our DFT code calculates the first step and VASP the further cycles. Our own scripts extrapolate the first step in plane waves and k-points, add the cycles' change, corrected for their coarse mesh, and interpolate onto denser bands."}, "notes": ["QSGW, by VASP on top of our DFT code's G₀W₀, on the structure that r²SCAN+rVV10 relaxed in our DFT code, without spin–orbit coupling or phonons. Starting from HSE06, the levels and orbitals are iterated in both G and the screening."], "values": {"band_gap_by_QSGW_in_eV": 2.86, "least_direct_gap_by_QSGW_in_eV": 3.13}, "structure": {"cell": {"a": 6.017, "c": 19.484}, "sites": [["Sn", "3a", 0, 0, 0], ["P", "3a", 0, 0, 0.2757], ["P", "3a", 0, 0, 0.3896], ["S", "9b", 0.0122, 0.3393, 0.0845], ["S", "9b", 0.0132, 0.676, 0.9148]], "relaxed_in": "r²SCAN+rVV10", "starting_structure": "a calculated one from the Materials Project"}, "notes_on_the_results": {"notes": ["Band gap by QSGW: 2.86 eV, indirect, from a point near k = (0.68, −0.34, 0.05) to Γ. The least direct gap is 3.13 eV, at a point near k = (0.66, −0.35, 0.01). Here k is in the reciprocal axes of the conventional cell.", "Between the two edge states HSE06 gives a gap of 2.16 eV, one step of GW from it gives 2.68 and QSGW gives 2.86.", "Spin–orbit coupling changes r²SCAN's gap by under 0.02 eV, which isn't included."], "on_the_method": {"caveats": ["The numerical error is about ±0.11 eV, its largest part from interpolating between the mesh's k-points."], "uncertainty_of_the_calculation": {"band gap": "0.11 eV"}}}, "run_times": {"this_calculation": ["Our DFT code, G₀W₀@HSE06 quasiparticle energies with their ground state, 2 runs (9 atoms, 492 bands, 100 eV screening cutoff): 26 s (16 k-points) and 54 s (32 k-points) on 4 vCPUs (AMD EPYC).", "Our DFT code, G₀W₀@r²SCAN quasiparticle energies with their ground state, 3 runs (9 atoms, 4 k-points): from 14 s (492 bands, 100 eV screening cutoff) to 35 s (1,014 bands, 165 eV screening cutoff) on 4 vCPUs (Intel Xeon), summing to 70 s.", "Our DFT code, G₀W₀@r²SCAN quasiparticle energies with their ground state (9 atoms, 4 k-points, 1,972 bands, 260 eV screening cutoff): 14 s on 16 vCPUs (Intel Xeon).", "Our DFT code, r²SCAN+rVV10 single point with band energies (9 atoms, 4×4×4 k-mesh, bands at 4 k-points): 4 s on 4 vCPUs (Intel Xeon 6975P-C).", "Our DFT code, r²SCAN single point, 2 runs (9 atoms): 7 s (4×4×4 k-mesh) and 12 s (200 k-points) on 4 vCPUs (AMD EPYC).", "Our DFT code, r²SCAN single point with band energies, 4 runs (9 atoms, 4×4×4 k-mesh): from 7 s (bands at 3 k-points) to 16 s (bands at 64 k-points) on 4 vCPUs, summing to 49 s.", "Our DFT code, r²SCAN+SOC single point with band energies (9 atoms, 4×4×4 k-mesh, with a search for the band edges over many further k-points): 12 s on 16 vCPUs (AMD EPYC)."]}}